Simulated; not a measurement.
{"formula": "Y3Mg3IrCuAu", "space_group": "P-6", "property": "orbital make-up of the electronic states", "method": {"name": "r²SCAN, with Löwdin's projections of the states", "program": "our DFT code", "known_error": "In our tests on 61 crystals, our DFT code and VASP agreed within 0.05 eV on a centre and 1 point on a share nine times in ten, but another choice of orbitals often changes a share by 10 to 60% of itself, and typically moves a centre by 0.1 eV, or by 0.3 for an early metal's d and 0.7 for a metal's p."}, "notes": ["Our DFT code projects the states on free atoms' orbitals, made orthogonal by Löwdin's method, and our own script averages over energy, so counts and shares are approximate.", "A shell's centre is the mean energy of the middle 80% of its filled states, over all its element's atoms, and its marks are the means around their 10% and 90% points. Its count includes its share of the bonds, so a formally empty shell has one too.", "Energies are from the Fermi level, and states are counted down to −12 eV, or −17 for Y 4d. A shell may have gaps between its marks, so its centre is a mean and needn't be a level. Weight in a distant band can pull a mark far out, and the centre too.", "Densities of states are of both spins, and are converged to about 5%, except beside narrow peaks and in dips. Those at the Fermi level are averaged over about 0.1 eV, so beside a steep edge they take in its tail.", "The rest of the states lies in shells that aren't named, such as most elements' outer s, or in no orbital, as between the atoms. Most metals' empty p shells aren't projected on, so their neighbours' counts and shares take in part of that weight.", "The d shell of Y is wide enough to take in part of the neighbours' states, so its weight in the filled states and at the Fermi level can be too high.", "These states are calculated without spin–orbit coupling, which would split Au 5d and Ir 5d."], "structure": {"cell": {"a": 7.521, "c": 3.95}, "sites": [["Y", "3j", 0.3133, 0.0708, 0], ["Mg", "3k", 0.0899, 0.6665, 0.5], ["Ir", "1b", 0, 0, 0.5], ["Cu", "1c", "1/3", "2/3", 0], ["Au", "1f", "2/3", "1/3", 0.5]], "relaxed_in": "r²SCAN", "starting_structure": "a calculated one from the Open Quantum Materials Database"}, "values": {"filled_shells": {"Y 4d": {"electrons_per_atom": 2.3, "centre_eV": -2.1, "lower_mark_eV": -4.7, "upper_mark_eV": -0.2}, "Ir 5d": {"electrons_per_atom": 8.3, "centre_eV": -2.58, "lower_mark_eV": -3.3, "upper_mark_eV": -1.6}, "Cu 3d": {"electrons_per_atom": 9.8, "centre_eV": -3.21, "lower_mark_eV": -3.5, "upper_mark_eV": -2.8}, "Au 5d": {"electrons_per_atom": 9.6, "centre_eV": -5.14, "lower_mark_eV": -5.4, "upper_mark_eV": -4.5}}, "states_at_the_fermi_level_per_eV_per_atom": 0.87, "mean_states_per_eV_per_atom_in_ranges_from_the_fermi_level": {"−1.5 to 0 eV": 0.46, "−0.3 to 0 eV": 0.77, "0 to 0.3 eV": 0.79, "0 to 1.5 eV": 0.54}, "shares_at_the_fermi_level_percent": {"Y 4d": 54, "Ir 5d": 5, "Cu 3d": 1, "Au 5d": 1, "the rest": 39}, "states_at_the_fermi_level_per_eV_per_atom_of_its_element": {"Y 4d": 1.42, "Ir 5d": 0.37, "Cu 3d": 0.096, "Au 5d": 0.077}}, "ground_state": {"method": "r²SCAN", "program": "our DFT code", "energy_above_hull_meV_per_atom": 0, "magnetic_order": "none"}, "notes_on_the_results": {"notes": ["Within 1.5 eV of the Fermi level the density of states, per eV and atom and averaged over about 0.1 eV, is highest (0.87) at the Fermi level. It stays above half of that from −0.42 to +0.83 eV. Within 1.5 eV of the Fermi level it is lowest (0.27) at −1.45 eV."]}, "run_times": {"this_property": ["Our DFT code, r²SCAN single point with density of states (9 atoms, 324 k-points, 1,700-point k-mesh for the density of states): 31 s on 16 vCPUs (AMD EPYC)."]}}